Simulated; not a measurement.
{"series": "Ions by the loss of CF2 from the trifluorovinyl compounds C2F3X, in the gas", "what_changes": "the group X", "about": "These values are gathered from the members' own records, and the series may have further members that aren't given here. A pair of members is compared in the methods that have both. The methods disagree on it if two put it in opposite orders, each by more than any stated margin, and it's otherwise too close to tell if one is within that margin. Signs are counted likewise. A percentage is null where the mean size is within the margin. Agreement between methods doesn't show that they're right.", "quantities": [{"quantity": "the threshold at 0 K of dissociative ionisation, in eV", "methods_and_checks": ["A threshold is the least energy that an electron has to bring for the parts at rest, with no barrier or resonance calculated, and a negative one means that the step gives out energy. Single points in PySCF, in a triple-zeta basis with diffuse functions (quadruple zeta for CCSD(T)), on ωB97X-D3(BJ) structures, with a shared spin–orbit shift and, unless the value is vertical, zero-point energy. A member may never have been made. Each ion has the lowest form that any start reached. Other isomers weren't searched for, and may lie lower. The check that follows covers only the members that are marked as within it. On 16 measured thresholds of dissociative ionisation (of halomethanes, three hydrides and three carbonyls), ωB97M-V is off by a mean of 0.25 eV (2.1%), which passes the limit of 3% that was set beforehand, as do its trends."], "members": [{"member": "e⁻ + C2F4 → CF2⁺ + CF2 + 2 e⁻", "note": "It's within the check.", "ωB97M-V": 14.19, "PBE0-D3(BJ)": 14.41, "r²SCAN-D4": 14.22, "B2GP-PLYP-D3(BJ)": 14.23, "CCSD(T)": 14.22}, {"member": "e⁻ + C2F3Cl → CFCl⁺ + CF2 + 2 e⁻", "note": "It's within the check.", "ωB97M-V": 13.55, "PBE0-D3(BJ)": 13.75, "r²SCAN-D4": 13.56, "B2GP-PLYP-D3(BJ)": 13.6, "CCSD(T)": 13.6}, {"member": "e⁻ + C2F3Br → CFBr⁺ + CF2 + 2 e⁻", "note": "It's within the check.", "ωB97M-V": 13.35, "PBE0-D3(BJ)": 13.53, "r²SCAN-D4": 13.33, "B2GP-PLYP-D3(BJ)": 13.38, "CCSD(T)": 13.37}, {"member": "e⁻ + C2F3I → CFI⁺ + CF2 + 2 e⁻", "note": "It's within the check.", "ωB97M-V": 13.02, "PBE0-D3(BJ)": 13.16, "r²SCAN-D4": 12.95, "B2GP-PLYP-D3(BJ)": 13.02, "CCSD(T)": 12.96}], "agreement": {"margin": 0.05, "all methods": {"on_each_member's_sign": {"agree": 4, "disagree": 0}, "on_each_pair's_order": {"agree": 6, "disagree": 0}}, "PBE0-D3(BJ) against ωB97M-V": {"on_each_member's_sign": {"agree": 4, "disagree": 0}, "on_each_pair's_order": {"agree": 6, "disagree": 0}, "mean_difference": 0.185, "mean_absolute_difference_as_percent_of_the_mean_size": 1.4, "mean_absolute_difference_in_changes_between_members_as_percent_of_their_mean_size": 7.0}, "r²SCAN-D4 against ωB97M-V": {"on_each_member's_sign": {"agree": 4, "disagree": 0}, "on_each_pair's_order": {"agree": 6, "disagree": 0}, "mean_difference": -0.0125, "mean_absolute_difference_as_percent_of_the_mean_size": 0.2, "mean_absolute_difference_in_changes_between_members_as_percent_of_their_mean_size": 8.9}, "B2GP-PLYP-D3(BJ) against ωB97M-V": {"on_each_member's_sign": {"agree": 4, "disagree": 0}, "on_each_pair's_order": {"agree": 6, "disagree": 0}, "mean_difference": 0.03, "mean_absolute_difference_as_percent_of_the_mean_size": 0.2, "mean_absolute_difference_in_changes_between_members_as_percent_of_their_mean_size": 4.3}, "CCSD(T) against ωB97M-V": {"on_each_member's_sign": {"agree": 4, "disagree": 0}, "on_each_pair's_order": {"agree": 6, "disagree": 0}, "mean_difference": 0.01, "mean_absolute_difference_as_percent_of_the_mean_size": 0.3, "mean_absolute_difference_in_changes_between_members_as_percent_of_their_mean_size": 9.2}}}, {"quantity": "the threshold at 0 K of dissociative attachment, with the electron on what remains, in eV", "methods_and_checks": ["A threshold is the least energy that an electron has to bring for the parts at rest, with no barrier or resonance calculated, and a negative one means that the step gives out energy. Single points in PySCF, in a triple-zeta basis with diffuse functions (quadruple zeta for CCSD(T)), on ωB97X-D3(BJ) structures, with a shared spin–orbit shift and, unless the value is vertical, zero-point energy. A member may never have been made. Each ion has the lowest form that any start reached. Other isomers weren't searched for, and may lie lower. Thresholds of attachment aren't checked against measurements."], "members": [{"member": "e⁻ + C2F4 → CF2⁻ + CF2", "ωB97M-V": 2.65, "PBE0-D3(BJ)": 2.96, "r²SCAN-D4": 2.76, "B2GP-PLYP-D3(BJ)": 2.74, "CCSD(T)": 2.68}, {"member": "e⁻ + C2F3Cl → CFCl⁻ + CF2", "ωB97M-V": 2.44, "PBE0-D3(BJ)": 2.7, "r²SCAN-D4": 2.48, "B2GP-PLYP-D3(BJ)": 2.52, "CCSD(T)": 2.44}, {"member": "e⁻ + C2F3Br → CFBr⁻ + CF2", "ωB97M-V": 2.24, "PBE0-D3(BJ)": 2.48, "r²SCAN-D4": 2.25, "B2GP-PLYP-D3(BJ)": 2.32, "CCSD(T)": 2.24}, {"member": "e⁻ + C2F3I → CFI⁻ + CF2", "ωB97M-V": 2.11, "PBE0-D3(BJ)": 2.32, "r²SCAN-D4": 2.09, "B2GP-PLYP-D3(BJ)": 2.21, "CCSD(T)": 2.11}], "agreement": {"margin": 0.05, "all methods": {"on_each_member's_sign": {"agree": 4, "disagree": 0}, "on_each_pair's_order": {"agree": 6, "disagree": 0}}, "PBE0-D3(BJ) against ωB97M-V": {"on_each_member's_sign": {"agree": 4, "disagree": 0}, "on_each_pair's_order": {"agree": 6, "disagree": 0}, "mean_difference": 0.255, "mean_absolute_difference_as_percent_of_the_mean_size": 10.8, "mean_absolute_difference_in_changes_between_members_as_percent_of_their_mean_size": 17.6}, "r²SCAN-D4 against ωB97M-V": {"on_each_member's_sign": {"agree": 4, "disagree": 0}, "on_each_pair's_order": {"agree": 6, "disagree": 0}, "mean_difference": 0.035, "mean_absolute_difference_as_percent_of_the_mean_size": 1.9, "mean_absolute_difference_in_changes_between_members_as_percent_of_their_mean_size": 23.1}, "B2GP-PLYP-D3(BJ) against ωB97M-V": {"on_each_member's_sign": {"agree": 4, "disagree": 0}, "on_each_pair's_order": {"agree": 6, "disagree": 0}, "mean_difference": 0.0875, "mean_absolute_difference_as_percent_of_the_mean_size": 3.7, "mean_absolute_difference_in_changes_between_members_as_percent_of_their_mean_size": 3.8}, "CCSD(T) against ωB97M-V": {"on_each_member's_sign": {"agree": 4, "disagree": 0}, "on_each_pair's_order": {"agree": 6, "disagree": 0}, "mean_difference": 0.0075, "mean_absolute_difference_as_percent_of_the_mean_size": 0.3, "mean_absolute_difference_in_changes_between_members_as_percent_of_their_mean_size": 4.9}}}, {"quantity": "the threshold at 0 K of dissociative attachment, with the electron on what is lost, in eV", "methods_and_checks": ["A threshold is the least energy that an electron has to bring for the parts at rest, with no barrier or resonance calculated, and a negative one means that the step gives out energy. Single points in PySCF, in a triple-zeta basis with diffuse functions (quadruple zeta for CCSD(T)), on ωB97X-D3(BJ) structures, with a shared spin–orbit shift and, unless the value is vertical, zero-point energy. A member may never have been made. Each ion has the lowest form that any start reached. Other isomers weren't searched for, and may lie lower. Thresholds of attachment aren't checked against measurements."], "members": [{"member": "e⁻ + C2F3Cl → CFCl + CF2⁻", "ωB97M-V": 3.28, "PBE0-D3(BJ)": 3.53, "r²SCAN-D4": 3.3, "B2GP-PLYP-D3(BJ)": 3.37, "CCSD(T)": 3.3}, {"member": "e⁻ + C2F3Br → CFBr + CF2⁻", "ωB97M-V": 3.35, "PBE0-D3(BJ)": 3.56, "r²SCAN-D4": 3.3, "B2GP-PLYP-D3(BJ)": 3.43, "CCSD(T)": 3.36}, {"member": "e⁻ + C2F3I → CFI + CF2⁻", "ωB97M-V": 3.54, "PBE0-D3(BJ)": 3.69, "r²SCAN-D4": 3.41, "B2GP-PLYP-D3(BJ)": 3.6, "CCSD(T)": 3.51}], "agreement": {"margin": 0.05, "all methods": {"on_each_member's_sign": {"agree": 3, "disagree": 0}, "on_each_pair's_order": {"agree": 2, "disagree": 0, "too_close_to_tell": 1}}, "PBE0-D3(BJ) against ωB97M-V": {"on_each_member's_sign": {"agree": 3, "disagree": 0}, "on_each_pair's_order": {"agree": 2, "disagree": 0, "too_close_to_tell": 1}, "mean_difference": 0.203, "mean_absolute_difference_as_percent_of_the_mean_size": 6.0, "mean_absolute_difference_in_changes_between_members_as_percent_of_their_mean_size": 38.5}, "r²SCAN-D4 against ωB97M-V": {"on_each_member's_sign": {"agree": 3, "disagree": 0}, "on_each_pair's_order": {"agree": 2, "disagree": 0, "too_close_to_tell": 1}, "mean_difference": -0.0533, "mean_absolute_difference_as_percent_of_the_mean_size": 2.0, "mean_absolute_difference_in_changes_between_members_as_percent_of_their_mean_size": 57.7}, "B2GP-PLYP-D3(BJ) against ωB97M-V": {"on_each_member's_sign": {"agree": 3, "disagree": 0}, "on_each_pair's_order": {"agree": 3, "disagree": 0}, "mean_difference": 0.0767, "mean_absolute_difference_as_percent_of_the_mean_size": 2.3, "mean_absolute_difference_in_changes_between_members_as_percent_of_their_mean_size": 11.5}, "CCSD(T) against ωB97M-V": {"on_each_member's_sign": {"agree": 3, "disagree": 0}, "on_each_pair's_order": {"agree": 3, "disagree": 0}, "mean_difference": 0.0, "mean_absolute_difference_as_percent_of_the_mean_size": 0.6, "mean_absolute_difference_in_changes_between_members_as_percent_of_their_mean_size": 19.2}}}]}